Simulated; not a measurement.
{"formula": "MgMo3S4", "space_group": "P-1", "property": "point defect", "of": {"defect": "P on S's site", "site": ["S", "2i", 0.2894, 0.3616, 0.636]}, "method": {"name": "HSE06 supercell at one k-point, with the atoms held where r²SCAN left them after a search in PBEsol, and corrected for its size", "program": "VASP 6.6.1, with our DFT code for the band gap and the permittivities, and pydefect 0.10.1 for the correction"}, "notes": ["Only the nearest neighbours are listed, so longer bonds may be left out.", "The remaining notes are on the crystal's structure and ground state.", "The gap in r²SCAN is typically 20 to 30% too narrow, by our tests."], "caution": "Some of these results are doubtful; see the notes after them.", "values": {"host_band_gap_eV": 1.89, "stable_charges": [0, -1], "transition_levels": [{"charges": "0/-1", "above_valence_band_eV": null, "below_conduction_band_eV": null}]}, "structure": {"cell": {"a": 6.691, "b": 6.627, "c": 6.571, "alpha": 98.09, "beta": 90.94, "gamma": 100.07}, "sites": [["Mg", "2i", 0.1026, 0.291, -0.0169], ["Mo", "2i", 0.2359, 0.0313, 0.4164], ["Mo", "2i", 0.3962, 0.7282, 0.5411], ["Mo", "2i", 0.4562, 0.0957, 0.7694], ["S", "2i", 0.1128, 0.8767, 0.7312], ["S", "2i", 0.2101, 0.673, 0.2027], ["S", "2i", 0.2894, 0.3616, 0.636], ["S", "2i", 0.402, 0.2061, 0.1441]], "relaxed_in": "r²SCAN", "starting_structure": "a calculated one from the Materials Project"}, "ground_state": {"method": "r²SCAN", "program": "our DFT code", "energy_above_hull_meV_per_atom": 0, "magnetic_order": "none"}, "notes_on_the_results": {"notes": ["Charges from +1 to −1 were calculated, in a supercell of 48 atoms whose images lie 9.5 Å apart. There, at one mean-value k-point, away from Γ, VASP relaxed ten defect structures with PBEsol, and then, with r²SCAN, the best at each charge that the defect held. A relaxation stops, often at its first step in the second functional, once it is predicted to gain under 4 meV more in the first or 8 meV in the second, and that gain is counted. One that runs out of steps may have up to 50 meV left. The size correction (after Kumagai and Oba) uses a static permittivity of 15 to 26 by axis. Of three sites it is on the one that is lowest at a charge of −1, by 0.06 and 0.09 eV in PBEsol. Its other charges were started only there, and on another site its levels may differ. Of the four sites that S has, only three were calculated.", "VASP then ran HSE06 on two of the defect's structures and on the perfect cell, with the atoms held. Those are the states that were stable in r²SCAN or might become so, and the hybrid hasn't tested any other charge. The valence-band top is the perfect cell's highest level, moved by r²SCAN's step from its k-point to the true top, and the gap of 1.9 eV is HSE06's by our DFT code.", "A carrier is widely spread in the hybrid. In so small a cell its exchange with itself and the size correction then make its level too deep, so that isn't settled. In our tests such acceptors came out 0.15 to 0.35 eV deeper than measured.", "As the Fermi level rises through the gap, the defect's charge goes from 0 to −1. (0/−1) isn't settled, and came out 0.46 eV above the valence-band top and 1.43 eV below the conduction-band bottom. No positive state was found to be stable in the gap.", "Counting from the valence-band top, the study from r²SCAN's energies, in the same gap, has (0/−1) not settled.", "At a charge of −1, it has 4 Mo at 2.42 to 2.54 Å and 1 Mg at 2.62 Å, where S had 4 Mo at 2.41 to 2.58 Å and 1 Mg at 2.68 Å. At a charge of 0, with one unpaired electron and 52% of the atoms' spin on three Mo and one P, it has 4 Mo at 2.38 to 2.54 Å and 1 Mg at 2.66 Å, where S had 4 Mo at 2.41 to 2.58 Å and 1 Mg at 2.68 Å.", "At a charge of 0 a carrier has a wide orbital, which in so small a cell gains up to 0.15 eV too much by exchange with itself, so it may be bound that much less. At a charge of 0 the structure wasn't relaxed in the hybrid, and may spread the hole too far in so polar a crystal, so its level may be deeper.", "The remaining notes are on the crystal's structure and ground state.", "The crystal's relaxation moved far from the starting structure."], "on_the_method": {"known_error": "Only two deep acceptors' levels were checked, which were 0.06 and 0.13 eV deeper than measured."}}, "run_times": {"this_property": ["Our DFT code, r²SCAN single point (16 atoms, 36 k-points): 9 s on 4 vCPUs (AMD EPYC).", "Our DFT code, HSE06 single point with band energies (16 atoms, 60 k-points, bands at 10 k-points): 6.1 min on 16 vCPUs (Intel Xeon).", "Our DFT code, r²SCAN single point with band energies (16 atoms, 80 k-points, bands at 4 k-points): 5 s on 16 vCPUs (AMD EPYC).", "Our DFT code, r²SCAN DFPT Γ-point phonons, permittivity and Born charges with their ground state (16 atoms, 90 k-points, further k-points of its own for the field's response): 74 s on 16 vCPUs (AMD EPYC).", "pydefect, finite-size charge corrections, 11 runs: 2 to 3 s each on 4 vCPUs, summing to 29 s.", "Its runs, timed or not, include those on the perfect crystal, and the semilocal search for the defect's structures."]}}